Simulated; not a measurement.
{"formula": "Cs2CaMnF6", "space_group": "Fm-3m", "property": "refractive index and optical absorption", "method": {"name": "r²SCAN+U by independent particles, moved to HSE06's gap, without excitons, local fields, phonons or spin–orbit coupling", "program": "dft", "known_error": "We have no test on magnets, and in our tests on 54 other crystals with direct gaps over 1.2 eV, it missed the refractive index measured below the gap by 3% on average."}, "notes": ["In a magnet one shift for all transitions is crude, and those within an ion's own shell, which colour many such crystals, are missing.", "The onsets share the error of HSE06's gap. We have no test on such salts of divalent manganese, and in our tests on ten ionic halides without moments, to which it gave 4 to 6 eV, HSE06 was 1.1 to 2.6 eV narrower than the measured band gap.", "The remaining notes are on the crystal's structure and ground state.", "In our tests on five chlorides and bromides, the gap in r²SCAN with a U was up to 1.5 eV too narrow. We have tested no fluoride, whose gap may be several eV too narrow.", "r²SCAN+U can choose the wrong magnetic order, or give one to a crystal that really has none."], "caution": "The crystal's structure or ground state is in some doubt; see the notes after the results.", "structure": {"cell": {"a": 8.84}, "sites": [["Cs", "8c", 0.25, 0.25, 0.25], ["Ca", "4a", 0, 0, 0], ["Mn", "4b", 0.5, 0.5, 0.5], ["F", "24e", 0.2568, 0, 0]], "relaxed_in": "r²SCAN+U (U = 1.7 eV on Mn)", "starting_structure": "a guess, made by putting other elements into another crystal's structure, and relaxing or resizing it with learned potentials"}, "values": {"refractive_index_at_long_wavelengths": 1.54, "electronic_permittivity": 2.37, "refractive_index_at_589_nm": 1.55, "abbe_number": 83, "onset_of_direct_absorption_at_1_per_μm_eV": 7.53, "onset_above_band_gap_eV": 1.54, "onset_of_direct_absorption_at_10_per_μm_eV": 9.22, "direct_absorption_at_589_nm_per_μm": 0, "efficiency_of_an_ideal_solar_cell_0.5_μm_thick_by_direct_absorption_percent": 0.0}, "ground_state": {"method": "r²SCAN+U", "program": "dft", "energy_above_hull_meV_per_atom": 0, "magnetic_order": "ferromagnetic", "kind_of_order_is_decided_in_this_method": false}, "notes_on_the_results": {"notes": ["Every transition is moved up by 1.01 eV, which makes the least direct gap 6.13 eV, as in HSE06. The band gap in HSE06 is 5.98 eV, and without phonons nothing is absorbed between the two.", "The transition across r²SCAN+U's least direct gap, at Γ, is forbidden or nearly so: its Kane energy 2|p|²/m is under 0.01 eV. The first transition at that point whose mean Kane energy is 1 eV or more lies 2.03 eV higher.", "Direct absorption that is under 1 per μm, but can still matter in a thick piece, begins at the least direct gap of 6.13 eV.", "Up to 13 eV, the mean ε₂, smoothed by 0.1 eV, has a peak of 3.7 at 11.5 eV.", "The remaining notes are on the crystal's structure and ground state.", "The magnetic order is undecided, since the lowest states are too close to rank with confidence.", "The gap depends on the order: in r²SCAN+U and on the same k-points, another state, with opposed spins and no net moment, has a gap that is 0.26 eV wider."]}, "run_times": {"this_property": ["HSE06 single point with band energies (10 atoms, 3×3×3 k-mesh, bands at 3 k-points, spin-polarised): 9 s on 16 vCPUs (AMD EPYC).", "r²SCAN+U single point with independent-particle optics (10 atoms, 6×6×6 k-mesh, 91 bands, k·p interpolation between the k-points, spin-polarised): 61 s on 4 vCPUs (AMD EPYC).", "r²SCAN+U single point with independent-particle optics (10 atoms, 6×6×6 k-mesh, 1 k-point for the optics, 32 empty bands, spin-polarised): 26 s on 4 vCPUs (AMD EPYC).", "Together these used 8.2 vCPU-minutes."]}}